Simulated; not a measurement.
{"formula": "Nb2Fe6B", "space_group": "I4/mmm", "property": "plasma frequency and Fermi velocity", "method": {"name": "r²SCAN", "program": "The DFT code and BoltzTraP2 26.3.1", "known_error": "In our tests on 28 metals, its plasma frequencies missed the measured ones by 13% in the median and were mostly too high, most of all in the magnets Fe and FeSn, at 1.7 and 2.6 times the measured."}, "notes": ["BoltzTraP2 interpolated the bands from 250 irreducible k-points. The sums over the Fermi surface are at 300 K, without spin–orbit coupling. The plasma frequency is Drude's, unscreened. All electrons are taken to have one mean free path λ, which isn't calculated. Correlations that make electrons heavier are left out.", "These are the figures of the magnetic order that is given, and can change much with that order.", "The remaining notes are on the crystal's structure and ground state.", "r²SCAN can give a metal moments that are too large, or that the real one lacks, and can choose the wrong order."], "values": {"plasma_frequency_eV": 2.33, "rms_fermi_velocity_1e5_m_per_s": 1.82, "resistivity_times_mean_free_path_1e-16_ohm_m2": 18.1, "lowest_plasma_frequency_eV": 2.31, "highest_plasma_frequency_eV": 2.35, "resistivity_times_mean_free_path_along_best_axis_1e-16_ohm_m2": 17.5, "resistivity_times_mean_free_path_along_worst_axis_1e-16_ohm_m2": 18.4}, "structure": {"cell": {"a": 5.222, "c": 7.952}, "sites": [["Nb", "4d", 0, 0.5, 0.25], ["Fe", "4e", 0, 0, 0.2548], ["Fe", "8h", 0.2657, 0.2657, 0], ["B", "2a", 0, 0, 0]], "relaxed_in": "r²SCAN", "starting_structure": "a calculated one from the Alexandria database"}, "ground_state": {"method": "r²SCAN", "program": "dft", "energy_above_hull_meV_per_atom": 312, "magnetic_order": "antiferromagnetic"}, "notes_on_the_results": {"notes": ["The plasma frequency is 2.35 eV in the ab plane and 2.31 along c, with a root mean square of 2.33. On their own k-mesh, these sums have 0.76 states per eV and atom at the Fermi level.", "The resistivity times λ is 18.4 × 10⁻¹⁶ Ω m² in the ab plane and 17.5 along c, with a harmonic mean of 18.1.", "The remaining notes are on the crystal's structure and ground state.", "The crystal's relaxation began in space group Fm-3m with 9 atoms in the primitive cell, and didn't keep that symmetry."]}, "run_times": {"this_property": ["r²SCAN single point with band energies, 5 runs (18 atoms, 392 k-points, spin-polarised): from 14 s (bands at 50 k-points) to 1.9 min (bands at 320 k-points) on 16 vCPUs, summing to 5.0 min.", "BoltzTraP2, band interpolation and Boltzmann transport, 3 runs (18 atoms, 24 bands): from 6 s (50 irreducible k-points) to 6 s (250 irreducible k-points) on 4 vCPUs (AMD EPYC), summing to 18 s.", "Together these used 80 vCPU-minutes."]}}